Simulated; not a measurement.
{"material": "amorphous Zr₃₉Ti₃₅Si₂₆ oxide", "family": "amorphous high-κ oxides", "design": {"base": "Zr", "second": "Ti", "second_percent": 35, "third": "Si", "third_percent": 26, "fourth": null, "fourth_percent": 0, "nitrogen": 0}, "nominal_atomic_percent": {"O": 66.67, "Si": 8.67, "Ti": 11.67, "Zr": 13.0}, "method": "One cell of this glass, which learned potentials quenched from the melt and DFT then relaxed. One cell's values scatter about the glass's. Springs kept the hot anions from pairing. So fast a quench leaves more disorder than a real glass has, and the composition may really crystallise or unmix. VASP then calculated the cells in r²SCAN+rVV10 at one k-point, without spin. A cell counts as relaxed if no force is over 0.15 eV/Å. A learned potential proposes how the ions follow a strain or a field, and directions in which it slides are pinned. That can leave one cell's modulus a fifth too high. The moduli are Voigt's averages, an upper bound. Neighbours are counted within 1.32 times the cation's usual distance to its three nearest anions, and their means are over the cations. The mean bond length averages each kind of bond's median. The formation energy is from the elements' crystals and molecules, whose runs had their own cutoff and k-meshes, with no correction. The electrons' responses are plain r²SCAN's. The spectrum is of independent electrons on a finer mesh, with the empty bands raised by HSE06's shift. Tauc's line is fitted where α is 30,000 to 200,000 per cm, and no gap is given where it ends well below the cells' lowest transitions. The index is at 633 nm, from ε∞ in a finite field, with that spectrum's dispersion.", "check_against_measurements": {"summary": "Against measurements on dense films and bulk glasses of oxides and oxynitrides, this method's mean error, and its root-mean-square error in a change, were: density 1% low and 5% (45 cases); Young's modulus 18% low and 21% (29 cases); index 1% high and 3% (34 cases); dielectric constant κ 3% low and 37% (76 cases); Tauc gap 13% low and 23% (31 cases, and 1 with no value). Over amorphous materials of all sorts, they were 1% high and 2% for 50 bond lengths, and 1% high and 13% for 53 coordination numbers. No formation energy or thermal conductivity was compared.", "properties": {"density": {"bar": "met", "least_change_taken_as_resolved": "12%"}, "Young's modulus": {"bar": "missed, with an error in a change of 21% (23% among films), against a bar of 11% and 64% for predicting no change", "least_change_taken_as_resolved": "26%"}, "refractive index": {"bar": "missed, with an error in a change of 4.1% among films, against a bar of 3.5% and 19% for predicting no change", "least_change_taken_as_resolved": "7%"}, "dielectric constant κ": {"bar": "missed, with an error in a change of 37% (45% among films), against a bar of 15% and 90% for predicting no change", "least_change_taken_as_resolved": "57%"}, "Tauc gap": {"bar": "missed, with an error in a change of 23%, against a bar of 9% and 39% for predicting no change", "least_change_taken_as_resolved": "26%"}, "mean bond length": {"bar": "missed, with an error in a change of 2.7% among films, against a bar of 2% and 22% for predicting no change", "least_change_taken_as_resolved": "4%"}, "mean coordination number": {"bar": "missed, with an error in a change of 13% (15% among films), against a bar of 10% and 69% for predicting no change", "least_change_taken_as_resolved": "17%"}}}, "known_limit": "In the comparison with measurements, five of nine films with much La or Zr had a calculated κ of 1.6 to 1.8 times the measured one, though two of LaLuO₃ had a third too little. So a rise in κ that comes from adding either may not be real.", "atoms_in_the_cell": {"O": 68, "Si": 9, "Ti": 12, "Zr": 13}, "density_g_per_cm3": 4.177, "youngs_modulus_gpa": 114.798, "mean_coordination": 5.559, "mean_bond_length_angstrom": 1.964, "formation_energy_ev_per_atom": -3.323, "bulk_modulus_gpa": 89.185, "shear_modulus_gpa": 44.652, "failures": [], "structure_from_the_learned_potential": {"cubic_cell_side_angstrom": 10.747, "positions_angstrom": {"O": [[4.449, 6.149, 0.575], [1.265, 2.011, 10.354], [3.523, 1.647, 8.154], [8.946, 9.197, 3.43], [4.785, 10.099, 8.268], [2.05, 8.903, 5.767], [2.991, 0.747, 3.612], [3.903, 0.012, 0.01], [9.761, 10.173, 9.798], [10.347, 1.654, 2.135], [3.065, 3.767, 9.542], [5.146, 3.173, 0.05], [4.963, 3.899, 7.753], [6.383, 2.324, 5.174], [5.295, 8.04, 6.048], [5.697, 8.612, 10.242], [0.272, 6.019, 10.279], [3.66, 3.428, 4.017], [4.654, 9.067, 1.896], [4.923, 6.011, 4.356], [2.045, 2.792, 6.185], [10.703, 0.361, 4.317], [7.755, 0.131, 5.993], [4.452, 0.273, 5.891], [6.196, 5.059, 2.298], [0.288, 4.817, 5.807], [9.706, 2.446, 5.704], [1.282, 2.954, 3.718], [0.77, 8.974, 3.362], [7.526, 7.279, 7.064], [7.404, 7.964, 1.481], [3.074, 2.35, 1.671], [3.032, 6.287, 2.435], [6.862, 4.866, 10.199], [6.146, 2.535, 2.451], [1.528, 8.684, 9.257], [7.936, 2.315, 0.715], [9.88, 8.124, 0.754], [8.998, 5.574, 1.288], [9.555, 1.682, 8.488], [3.586, 7.819, 7.763], [7.533, 9.494, 8.656], [8.791, 10.675, 1.316], [6.082, 1.519, 7.639], [10.442, 9.942, 6.882], [1.758, 4.556, 0.93], [9.375, 4.03, 3.422], [3.141, 5.006, 6.441], [6.689, 4.722, 5.598], [9.975, 3.468, 10.308], [10.336, 7.509, 5.609], [0.713, 10.502, 1.051], [5.742, 6.369, 8.513], [8.292, 1.367, 3.625], [7.9, 3.787, 7.846], [8.537, 7.054, 9.847], [0.155, 6.241, 2.837], [6.43, 10.648, 0.721], [1.317, 6.77, 7.379], [3.584, 8.217, 3.918], [8.403, 6.561, 3.648], [2.795, 6.264, 9.519], [9.628, 5.641, 7.565], [1.032, 3.869, 8.223], [1.97, 6.246, 4.642], [6.183, 0.124, 3.681], [1.689, 7.861, 1.125], [6.482, 8.077, 3.761]], "Si": [[7.164, 0.922, 4.747], [7.927, 8.061, 2.991], [4.663, 0.692, 7.447], [9.466, 5.518, 2.857], [2.718, 2.292, 3.213], [2.235, 7.435, 8.545], [0.005, 6.273, 6.546], [5.056, 9.744, 0.475], [9.671, 6.572, 0.191]], "Ti": [[7.297, 1.088, 1.935], [2.002, 4.3, 5.115], [0.382, 9.242, 5.357], [2.424, 6.163, 0.653], [1.584, 7.332, 3.146], [6.409, 3.177, 6.97], [0.637, 9.035, 0.063], [10.307, 10.386, 2.717], [0.892, 3.99, 10.118], [10.131, 2.336, 3.866], [2.92, 3.452, 7.619], [6.65, 3.728, 0.913]], "Zr": [[3.366, 7.209, 5.786], [5.76, 8.422, 8.088], [7.743, 5.802, 8.493], [8.003, 9.199, 10.664], [8.902, 10.708, 7.702], [6.711, 6.75, 5.33], [3.322, 1.906, 10.542], [4.289, 10.136, 4.122], [4.929, 7.03, 2.454], [9.959, 3.401, 7.368], [10.076, 1.398, 0.042], [4.769, 5.014, 9.686], [5.634, 3.964, 3.927]]}}, "structure_relaxed_by_dft": {"cubic_cell_side_angstrom": 10.722, "positions_angstrom": {"O": [[4.433, 6.157, 0.57], [1.25, 2.014, 10.316], [3.54, 1.639, 8.109], [8.899, 9.212, 3.417], [4.772, 10.063, 8.25], [2.083, 8.887, 5.749], [2.974, 0.72, 3.648], [3.873, 10.716, 10.711], [9.785, 10.126, 9.769], [10.302, 1.682, 2.125], [3.051, 3.741, 9.481], [5.11, 3.17, 0.063], [4.972, 3.865, 7.724], [6.372, 2.305, 5.158], [5.284, 8.038, 6.015], [5.682, 8.572, 10.217], [0.302, 6.034, 10.303], [3.652, 3.399, 4.01], [4.629, 9.031, 1.892], [4.914, 5.986, 4.371], [1.993, 2.778, 6.162], [10.691, 0.396, 4.299], [7.725, 0.066, 5.945], [4.501, 0.277, 5.867], [6.176, 5.06, 2.299], [0.271, 4.814, 5.784], [9.619, 2.421, 5.706], [1.274, 2.945, 3.707], [0.752, 8.978, 3.37], [7.511, 7.27, 7.063], [7.371, 7.944, 1.475], [3.057, 2.295, 1.671], [3.009, 6.229, 2.427], [6.844, 4.858, 10.182], [6.151, 2.537, 2.45], [1.566, 8.665, 9.248], [7.903, 2.309, 0.684], [9.857, 8.133, 0.784], [8.974, 5.575, 1.305], [9.525, 1.67, 8.492], [3.6, 7.771, 7.742], [7.525, 9.479, 8.641], [8.771, 10.666, 1.286], [6.128, 1.489, 7.636], [10.446, 9.968, 6.873], [1.792, 4.51, 0.912], [9.348, 4.043, 3.45], [3.136, 4.976, 6.42], [6.699, 4.706, 5.597], [9.944, 3.497, 10.26], [10.327, 7.527, 5.606], [0.717, 10.493, 1.073], [5.725, 6.337, 8.486], [8.273, 1.354, 3.607], [7.894, 3.777, 7.854], [8.536, 7.044, 9.833], [0.155, 6.262, 2.843], [6.399, 10.62, 0.709], [1.327, 6.749, 7.358], [3.544, 8.156, 3.886], [8.373, 6.572, 3.656], [2.783, 6.221, 9.499], [9.615, 5.636, 7.565], [1.028, 3.859, 8.189], [1.963, 6.212, 4.626], [6.161, 0.121, 3.627], [1.679, 7.868, 1.151], [6.438, 8.077, 3.758]], "Si": [[7.134, 0.896, 4.722], [7.882, 8.07, 2.989], [4.695, 0.682, 7.427], [9.446, 5.529, 2.875], [2.71, 2.259, 3.217], [2.248, 7.409, 8.526], [0.002, 6.273, 6.533], [5.026, 9.708, 0.467], [9.659, 6.58, 0.223]], "Ti": [[7.276, 1.074, 1.919], [1.974, 4.299, 5.075], [0.418, 9.259, 5.362], [2.385, 6.16, 0.663], [1.608, 7.357, 3.138], [6.425, 3.161, 6.957], [0.609, 9.064, 0.035], [10.271, 10.382, 2.701], [0.901, 3.995, 10.079], [10.087, 2.332, 3.864], [2.912, 3.425, 7.572], [6.628, 3.724, 0.91]], "Zr": [[3.383, 7.145, 5.771], [5.752, 8.39, 8.066], [7.728, 5.783, 8.491], [7.982, 9.172, 10.642], [8.862, 10.695, 7.664], [6.712, 6.735, 5.324], [3.313, 1.897, 10.507], [4.286, 10.071, 4.124], [4.907, 6.995, 2.439], [9.935, 3.389, 7.354], [10.034, 1.425, 0.018], [4.737, 5.006, 9.668], [5.625, 3.948, 3.928]]}}, "run_times": ["melt and quench on the learned potential PET-MAD-S 1.6 (with VASP's single points, to correct its pressure), 6 runs (96 to 102 atoms): 8,223 to 9,243 s each on 4 vCPUs (AMD EPYC).", "r²SCAN+rVV10 relaxation in VASP, 6 runs (96 to 102 atoms): 438 to 1,102 s each on 16 vCPUs (AMD EPYC, Intel Xeon).", "r²SCAN response to a field in VASP, 4 runs (96 to 102 atoms): 1,314 to 1,744 s each on 16 vCPUs (AMD EPYC, Intel Xeon).", "r²SCAN+rVV10 force constants in VASP, 4 runs (96 to 102 atoms): 566 to 881 s each on 16 vCPUs (AMD EPYC, Intel Xeon).", "r²SCAN+rVV10 elastic constants in VASP, 6 runs (96 to 102 atoms): 742 to 1,659 s each on 16 vCPUs (AMD EPYC, Intel Xeon).", "HSE06 levels in VASP, 4 runs (96 to 102 atoms): 204 to 336 s each on 16 vCPUs (AMD EPYC, Intel Xeon).", "r²SCAN optical spectrum in VASP, 4 runs (96 to 102 atoms): 632 to 1,307 s each on 16 vCPUs (AMD EPYC, Intel Xeon)."]}